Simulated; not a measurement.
{"formula": "Sm3HoO6", "space_group": "R-3", "property": "Bader charges", "method": {"name": "r²SCAN, with Bader's analysis of the density", "program": "our DFT code", "known_error": "In our tests on ten compounds of lanthanides with 4f in the core, our DFT code's charge on the lanthanide was 0.03 to 0.08 e higher than VASP's, and no other element's differed by more."}, "notes": ["A Bader charge is not an oxidation state: in a salt it's usually smaller, and in an alloy it also counts how the atoms share the space.", "Our own script averages the atoms' charges, and gives any maximum of the density on a bond between two like atoms of a non-metal or metalloid to those atoms.", "The remaining notes are on the crystal's structure and ground state.", "Sm and Ho are calculated as trivalent, with their 4f electrons held in the core, so those moments and levels are left out. Their PAW files are pslibrary's, regenerated with an added f projector that was set by agreement with VASP.", "Sm's empty 4f level may really lie below the conduction band, and narrow the gap.", "The gap in r²SCAN is usually too narrow, unless a real 4f level lies inside it."], "structure": {"cell": {"a": 9.807, "c": 11.451}, "sites": [["Sm", "18f", 0.0389, 0.266, 0.2089], ["Ho", "3a", 0, 0, 0], ["Ho", "3b", 0, 0, 0.5], ["O", "18f", 0.0278, 0.186, 0.8742], ["O", "18f", 0.0273, 0.2148, 0.4044]], "relaxed_in": "r²SCAN", "starting_structure": "a calculated one from the Alexandria database"}, "values": {"mean_charges_e": {"Sm": 2.16, "Ho": 2.15, "O": -1.44}, "mean_basin_volumes_Å3": {"Sm": 16.4, "Ho": 13.1, "O": 16.1}}, "ground_state": {"method": "r²SCAN", "program": "our DFT code", "energy_above_hull_meV_per_atom": 3, "magnetic_order_without_4f_moments": "none"}, "run_times": {"this_property": ["Our DFT code, r²SCAN single point with Bader charges (20 atoms, 128 k-points): 15 s on 16 vCPUs (Intel Xeon)."]}}